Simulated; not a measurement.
{"formula": "KLi2AcCl6", "space_group": "R3", "property": "spin–orbit splittings at the band edges", "method": {"name": "r²SCAN with spin–orbit coupling", "program": "dft", "known_error": "In our tests on 11 semiconductors with no atom heavier than tellurium, r²SCAN's split-off energies were typically 5% under the measured ones (in Carrier and Wei, arXiv:cond-mat/0403409), while its gaps are usually too narrow, and its spin splittings have had only one test against measurement (Sakano et al., arXiv:1205.3005)."}, "notes": ["The bands, and so the gap, were made self-consistent with spin–orbit coupling, with no atom moved.", "Coordinates of k are in the reciprocal axes of the conventional cell.", "The remaining notes are on the crystal's structure and ground state.", "The gap of a halide in r²SCAN+rVV10 is typically 25 to 35% too narrow, by our tests."], "caution": "Some of these results are doubtful; see the notes after them.", "values": {"r²SCAN_gap_without_the_coupling_eV": 5.55, "r²SCAN_gap_with_the_coupling_eV": 5.51, "valence_top_at": "near k = (0.02, 0, 0)", "conduction_bottom_at": "near k = (0.02, 0, 0)", "valence_spin_splitting_meV": 1, "valence_spin_splitting_coefficient_α_eV_Å": "under 0.05", "conduction_spin_splitting_meV": 5, "conduction_spin_splitting_coefficient_α_eV_Å": 0.14}, "structure": {"cell": {"a": 6.959, "c": 16.819}, "sites": [["K", "3a", 0, 0, 0], ["Li", "3a", 0, 0, 0.2399], ["Li", "3a", 0, 0, 0.7428], ["Ac", "3a", 0, 0, 0.5215], ["Cl", "9b", -0.0002, 0.5914, 0.4867], ["Cl", "9b", 0.1018, 0.341, 0.3177]], "relaxed_in": "r²SCAN+rVV10", "starting_structure": "a calculated one from the Alexandria database"}, "ground_state": {"method": "r²SCAN+rVV10", "program": "dft", "energy_above_hull_meV_per_atom": 80, "magnetic_order": "none"}, "notes_on_the_results": {"notes": ["Without the coupling, the valence edge at Γ has three levels within 144 meV. With it, the second pair of levels there lies 126 meV lower than the first, and the third 181 meV lower. The closest fit to one threefold level has a split-off energy of 72 meV. That doesn't count as a value, since without the coupling another level lies only 106 meV beyond them, and may be among those pairs.", "Without the coupling, the conduction edge isn't a threefold level that lies clear of the other bands, so it gets no split-off energy.", "Spins at the valence edge: the band's two branches lie within 1 meV of each other. Near Γ they have no splitting that is linear in k, or one with a coefficient under 0.05 eV Å. The fit gives about 0.026, which is too small to be resolved here.", "Spins at the conduction edge: the band's two branches lie 5.4 meV apart. The edge lies 0.019 Å⁻¹ from Γ, where time reversal makes them meet, and 1.5 meV lower than the band there. Near Γ they part by 2αk, with a linear coefficient α of 0.14 eV Å across [0 0 1] and under 0.05 along it. The spins point towards the point or away from it, in a radial pattern. Their component along any one axis makes up at most 48% of their squared length, with each direction of k weighted by its splitting squared. Rashba's pattern makes up 1% of the spins' squared length, with the same weights."]}, "run_times": {"this_property": ["r²SCAN single point, 2 runs (10 atoms): 14 s (50 k-points) and 35 s (162 k-points) on 4 vCPUs (Intel Xeon).", "r²SCAN single point with band energies, 2 runs (10 atoms, 50 k-points): 15 s (bands at 3 k-points) and 37 s (bands at 40 k-points) on 4 vCPUs (Intel Xeon).", "r²SCAN+SOC single point with band energies (10 atoms, 50 k-points, with a search for the band edges over many further k-points): 2.5 min on 16 vCPUs (Intel Xeon).", "Together these used 47 vCPU-minutes."]}}